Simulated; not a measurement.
{"formula": "BeCdSi2P4", "space_group": "I-4", "property": "point defect", "of": {"defect": "Be vacancy"}, "method": {"name": "r²SCAN supercell at one k-point, searched from several starting structures in PBEsol, corrected for its size, and set against HSE06's band edges", "program": "VASP 6.6.1, with our DFT code for the band edges and the permittivity, and pydefect 0.10.1 for the correction"}, "notes": ["Charges from +2 to −2 were calculated, in a supercell of 48 atoms whose images lie 10.0 Å apart. There, at one mean-value k-point, away from Γ, VASP relaxed 23 defect structures with PBEsol, and then, with r²SCAN, the best at each charge that the defect held. A relaxation stops, often at its first step in the second functional, once it is predicted to gain under 4 meV more in the first or 8 meV in the second, and that gain is counted. One that runs out of steps may have up to 50 meV left. The size correction (after Kumagai and Oba) uses a static permittivity of 11.1 to 11.3 by axis.", "At a charge of 0 or above, the vacancy's holes can bond the anions around it in many ways. So further starting structures brought those anions together, or moved one towards the empty site. The most promising new structures, if any, were also relaxed in r²SCAN, and count where it finds them clearly lower. A still lower one isn't ruled out.", "The remaining notes are on the crystal's structure and ground state.", "The gap in r²SCAN is typically 20 to 30% too narrow, by our tests."], "caution": "Some of these results are doubtful; see the notes after them.", "values": {"host_band_gap_eV": 2.06, "stable_charges": [2, 1, -1, -2], "further_charges_may_be_stable": true, "transition_levels": [{"charges": "+2/+1", "above_valence_band_eV": 0.48, "below_conduction_band_eV": 1.58}, {"charges": "+1/-1", "above_valence_band_eV": 0.57, "below_conduction_band_eV": 1.49}, {"charges": "-1/-2", "above_valence_band_eV": 0.6, "below_conduction_band_eV": 1.46}], "formation_energy_with_fermi_level_at_valence_band_top_eV": {"+2": 1.23, "+1": 1.71, "0": 2.63, "-1": 2.85, "-2": 3.45}, "formation_energy_with_fermi_level_in_mid_gap_eV": 1.39, "growth_for_these_energies": {"favours_the_defect": "most", "chemical_potentials_from_elements_at_0_K_eV": {"Be": -1.34}, "in_equilibrium_with": ["the phases into which the crystal would decompose, in its place", "solid BeSiP₂ from the Materials Project", "solid SiP₂ from the Materials Project"]}, "opposite_growth": {"chemical_potentials_from_elements_at_0_K_eV": {"Be": -0.65}, "in_equilibrium_with": ["the phases into which the crystal would decompose, in its place", "elemental Cd", "solid BeSiP₂ from the Materials Project", "solid CdSiP₂ from the Materials Project"], "adds_to_formation_energy_eV": 0.69}, "unpaired_electrons": {"+2": 0, "+1": 1, "-1": 1, "-2": 0}, "capture_of_a_carrier": {"charge_before": 1, "captures": "electron", "zero_phonon_line_eV": 1.14, "relaxation_energy_eV": 1.12, "mean_phonon_energy_meV": null, "huang_rhys_factor": null, "classical_barrier_to_nonradiative_capture_eV": null, "emission_peak_if_radiative_eV": null, "emission_width_at_300_K_eV": null}}, "structure": {"cell": {"a": 5.376, "c": 10.466}, "sites": [["Be", "2a", 0, 0, 0], ["Cd", "2c", 0, 0.5, 0.25], ["Si", "2b", 0, 0, 0.5], ["Si", "2d", 0, 0.5, 0.75], ["P", "8g", 0.2257, 0.2668, 0.8856]], "relaxed_in": "r²SCAN", "starting_structure": "a calculated one from the Open Quantum Materials Database"}, "ground_state": {"method": "r²SCAN", "program": "our DFT code", "energy_above_hull_meV_per_atom": 48, "magnetic_order": "none"}, "notes_on_the_results": {"notes": ["Aligned by the mean electrostatic potential, HSE06's valence-band top lies 0.32 eV below r²SCAN's, and its conduction-band bottom 0.10 eV above r²SCAN's, whose gap is 1.64 eV with the supercell's settings. Unless it is said below, a deep level stays put while those edges move, so its depth changes by that edge's shift.", "The level (+1/−1) takes more than one electron at once (negative U), and there the charge 0 lies 0.35 eV higher. At a charge of −1 the hole has a wide orbital made of the band's own states, so that hole's energy is counted from the valence-band top, and moves with it from r²SCAN to HSE06.", "At a charge of −2, its 4 nearest P (at first 2.23 Å away) move by under 0.05 Å on average. At a charge of −1, with one unpaired electron and 34% of the atoms' spin on two P, its 4 nearest P (at first 2.23 Å away) move by under 0.05 Å on average. At a charge of +1, with one unpaired electron and 44% of the atoms' spin on two Si, one P atom nearby moves 2.2 Å, into the empty site, and then has 3 P at 2.23 to 2.31 Å. At a charge of +2, one P atom nearby moves 2.3 Å, into the empty site, and then has 3 P at 2.22 to 2.31 Å.", "These energies put the crystal 48 meV per atom above its competing phases of other formulas, so it is taken as level with them, which narrows the chemical potentials' range or fixes them.", "At a charge of +1 the defect can capture an electron from the conduction-band bottom, which frees 1.14 eV. The atoms then rearrange, by 15.9 amu^½ Å in mass-weighted distance, and give 1.12 eV to phonons, so the emission peaks at 0.02 eV. Of that relaxation, 0.03 eV is the correction for the cell's size, mostly for the ions' polarisation beyond it. The motion and its forces are only those within the cell. An atom moves by 1.5 Å or more, so that distance is too long if a like site lies nearer. By the forces that set off that motion, the phonons' mean energy is 17 meV, and so the Huang–Rhys factor is 67. That makes the band 0.32 eV wide at half its height in the cold, and 0.58 eV at 300 K. The two states' parabolas cross 0.00 eV up, which is the classical barrier to capture without light. Any error in HSE06's gap passes into these energies. This capture is at the level (+1/0), 0.92 eV above the valence-band top and 1.14 eV below the conduction-band bottom. That isn't among the levels above, since the state at a charge of 0 misses being stable by 0.35 eV where it comes nearest. In that state, with two unpaired electrons and 52% of the atoms' spin on four P, its 4 nearest P (at first 2.23 Å away) move by under 0.05 Å on average. One pair of parabolas doesn't describe so long a move, so the phonons' energy, the Huang–Rhys factor and the barrier can't be trusted. By these energies so much of what the capture frees goes to phonons that it would hardly give light, so its peak and width are only for information. In our tests in GaN, this method's emission peaks were 0.15 to 0.9 eV too low.", "With the Fermi level at the valence-band top, Si on Be's site and a distant vacancy of Si together cost 1.2 eV less, so there this vacancy may turn into such a pair.", "With the Fermi level less than 0.33 eV below the conduction-band bottom its energy is below zero, so it would form until it had pushed the Fermi level back.", "Each charge's spin was chosen at a k-point that splits degenerate levels, and in PBEsol unless another came close there, so a higher one may be the true one. At a charge of +1 and +2 it has in effect become P on Be's site beside a vacancy of P. No barrier to that change was calculated, so a plain vacancy may persist, with other levels. Only the nearest neighbours are listed, so longer bonds may be left out."], "on_the_method": {"known_error": "This sort of defect wasn't checked systematically, but donors' levels deeper than 0.1 eV were 0.4 eV from measured ones on average, and anion vacancies' 0.6 eV; formation energies were 0.5 eV off for Schottky and Frenkel pairs, nearly all in halides, and a like calculation of neutral oxygen vacancies was 0.8 eV off."}}, "run_times": {"this_property": ["Our DFT code, r²SCAN single point (8 atoms, 75 k-points): 6 s on 4 vCPUs (Intel Xeon Platinum 8488C).", "Our DFT code, HSE06 single point with band energies (8 atoms, 75 k-points, bands at 3 k-points): 46 s on 16 vCPUs (AMD EPYC).", "Our DFT code, r²SCAN single point with band energies (8 atoms, 128 k-points, bands at 4 k-points): 6 s on 4 vCPUs (AMD EPYC).", "Our DFT code, r²SCAN DFPT Γ-point phonons, permittivity and Born charges with their ground state (8 atoms, 5×5×5 k-mesh, further k-points of its own for the field's response): 25 s on 16 vCPUs (AMD EPYC).", "pydefect, finite-size charge corrections, 21 runs: 2 to 3 s each on 4 vCPUs (AMD EPYC), summing to 51 s.", "Its runs, timed or not, include those on the perfect crystal, and any on an element, but not those behind its hull of competing phases."]}}